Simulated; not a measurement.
{"film": "amorphous In–Zn oxide (In:Zn = 2:1)", "defect": "one added H", "series": "Added H atoms in amorphous In–Zn oxide (In:Zn = 2:1), from site to site", "method": "Plane-wave PAW DFT in our DFT code, at the one k-point (¼, ¼, ¼) and at the film's own fixed lattice. r²SCAN found the structures, with the middle of a smooth cutoff at 330 eV in the searches and then at 540 eV. HSE06, DD-PBE0 and HISS are single points at those structures, at 510 eV. DD-PBE0 has 1/ε∞ = 0.246 of exact exchange, by the film's calculated ε∞, and HISS is a double range-separated hybrid. An even number of electrons was relaxed without spin, and then tested for a lower magnetic state in r²SCAN, but in the hybrids only at saddles with a narrow gap. \"HSE06, relaxed\" is no single point, but has each structure converged again in HSE06. At each charge DFT relaxed starting structures about the site, and for a full shell that stayed there a learned potential proposed more. The lowest form at the site was taken, which needn't be the lowest in the cell. Where hops were searched, it then settled, step by step, into any lower minimum that it reaches with its electrons kept, either over less than 0.2 eV or, if that minimum is no hop away, by a way no higher than its lowest hop. Values are for the settled form unless they say otherwise. H was searched throughout one sphere, of radius 3.5 Å about an O, so its forms lie at different places. At +1 it's a hydroxyl. At −1 it was searched as H⁻ on metal, and separately as a hydroxyl beside two electrons that metals trap within 4.2 Å of the H, and a level takes the lower of those in each method unless it says otherwise. That second search mostly began by drawing two metals together as the O between them made way. It had no learned potential, hops or settling, so how fast its form arises is unknown, and charge 0 wasn't started from it. A formation energy has the Fermi level at the conduction edge, counts O from ½O₂ and H from ½H₂ at rest, and has Kumagai and Oba's correction for a charge's images. A level (q/q′) is the Fermi level at which those charges tie. Levels are counted from the same method's conduction edge in the perfect cell, with its atoms at rest, so a negative one is in the gap and a positive one in the band. That edge is at Γ, from a 2×2×2 mesh. Electrons that spread over more than a quarter of the atoms are the band's, and give no value. Atoms' shares and charges, lengths and harmonic wavenumbers are r²SCAN's. A free energy adds the ideal gas and three modes for each atom that comes or goes, and no other change in the film's vibrations or edges. To see whether the glass itself had relaxed, each full shell's form was undone, with any missing O put back in the best of up to 25 holes. A form one hop away wasn't, and may include such a gain. It's the end of one of the lowest few hops, and others may end lower. In, Ga and Zn count as bonded to O within 2.65, 2.35 and 2.5 Å, and to H within 2.45, 2.2 and 2.25. A bond to O is broken or made if it passes that by 0.15 Å on both sides. Coordinates are in Å from the O, the vacant site, the H or the middle of two H.", "film's_making": "The film is modelled by 8 cubic, periodic and stoichiometric cells of 168 atoms, with no surface and no hydrogen of their own. A learned potential cooled each from a melt, at 30 K/ps from 1,900 to 700 K, at no pressure. Most compositions were cooled more slowly, but those like this one then tend to crystallise. r²SCAN relaxed the cells to zero pressure, though a cube keeps a shear stress of about 1 GPa, and aged them: it put a vacancy (neutral, and +2) or a proton at each O, or a hydride beside each metal atom, relaxed, undid that and relaxed again, and kept any form that was over 0.04 eV lower with no O–O or metal–metal bond. A wider search can still find lower ones. A sputtered or ALD film isn't made so, and its structure may differ.", "known_errors": "At 34 sites r²SCAN's search was repeated with twice the effort and another seed. Of their 60 forms, 49 kept their energy within 0.05 eV. Seven came out lower, by up to 0.4 eV (about 30% of r²SCAN's gap), and four higher, by up to 0.75. Forms in five compositions were relaxed again in cells eight times as large, in r²SCAN at the lower cutoff and with no new search. Some bare vacancies then gave their electrons to the band, and fell by 0.4 to 1.5 eV (30% of r²SCAN's gap or more), so the small cell can hold forms that a film wouldn't. They were all three neutral ones whose filled level lay within 0.3 eV of the conduction edge, three of 13 from there to 0.7, and seven of nine at +1 within 0.6, but none of 13 deeper forms. With electrons kept at the defect, 39 levels moved by 0.05 eV (root mean square; 4% of that gap), and 81 formation energies by 0.06, but 20 others, in which more than five atoms move over 0.5 Å, by 0.18 (15%). At the same structures, 16 r²SCAN levels differed in VASP by 0.04 eV, and 40 formation energies by 0.07 (root mean squares; 3 and 5% of the gap). From each method's conduction edge, 29 levels lay on average 0.57 eV higher in r²SCAN than in the RPA with G₀W₀'s edge, and 0.40 higher in HSE06 (19 and 14% of G₀W₀'s gap). DD-PBE0's and HISS's differed from the RPA's by 2 and 5% of it (root mean squares), though their gaps are 17% wider. Those tests were made before the hydroxyl was searched at −1. With about twice the starts its energy stayed within 0.05 eV at 17 of 24 sites, fell at six, by up to 0.3 eV (about 25% of r²SCAN's gap), and rose at one, by 0.4. A site then also starts from the whole cell's other minima, which lowered about one in eight, by a median of 0.3 eV and up to 1.2. Others may be missed by as much. In cells eight times as large, 20 forms with two electrons trapped beside one H were relaxed again too. Five of the nine whose filled level lay over r²SCAN's conduction edge or within 0.3 eV of it gave them to the band, but none of 11 deeper ones. With their electrons kept, their levels moved by 0.05 eV (root mean square; 3% of r²SCAN's gap). With the hydroxyl, 13 r²SCAN levels differed in VASP by 0.02 eV (2% of the gap), and 11 lay on average 0.57 eV over the RPA's, HSE06's 0.36 over, DD-PBE0's 0.04 under and HISS's 0.06 over (19, 12, 1 and 2% of G₀W₀'s gap). The correction for images puts its whole charge at the H, which by a model of two point charges lowers its level by about 0.02 eV.", "lab_check": "We found no measured thermodynamic level or formation energy of this defect in an amorphous film, so those and their trends with composition are unchecked. r²SCAN and HSE06 make H a shallow donor in crystalline ZnO, In₂O₃ and β-Ga₂O₃, as H or muonium is observed to be, while DD-PBE0 and HISS put its (+1/−1) level 0.3 eV under β-Ga₂O₃'s conduction edge. In dense amorphous InGaZnO₄ each method makes the lowest H⁺ stabler than the lowest H⁻ up to the conduction edge, in all eight cells, and in HSE06 no neutral atom was stable at any of 58 sites, as measured carriers and muons imply. A hydroxyl beside two trapped electrons, which was searched after that check, is stabler than the cell's lowest H⁺ at the edge in one of them in DD-PBE0 and HISS, and in none in r²SCAN or HSE06. With no bar set, H⁻'s filled level there (at the 50 or so sites where it stood out from the valence band) was on average 27% shallower in HSE06 than a measured state that grows with H but may be OH's, and 3 to 6% deeper in HISS and DD-PBE0. Five of hydrogen's harmonic wavenumbers in crystalline ZnO and In₂O₃ were 5.3% from measured ones in r²SCAN (root mean square, with the stretches' anharmonicity taken out), which just misses our bar of 5%. HSE06's gap of amorphous InGaZnO₄ is 21% under measured ones, and DD-PBE0's and HISS's are 8 to 9% over.", "cell": {"atoms": "In48 Zn24 O96", "side_Å": 12.98, "film's_density_g/cm³": 6.48}, "site": "cell 5, site 150, an O that was chosen at random, apart from its cell's others", "cell's_gap_eV": {"r²SCAN": 0.92, "HSE06": 1.98, "DD-PBE0": 2.63, "HISS": 2.87, "HSE06, relaxed": 2.05}, "calculated_static_permittivity_in_the_correction": 14.2, "charges": [{"charge": "+1", "starting_structures": "54, of which 18 went to another place or bonding", "hydrogen_is": "a hydroxyl", "hydrogen": [{"nearest_O_Å": 0.998, "next_O_Å": 1.73, "between_those_O_Å": 2.7, "nearest_O's_metals": "In at 2.09 Å (5 O), In at 2.40 Å (6 O), In at 2.47 Å (6 O)", "Bader_charge_e": 0.61}], "from_the_chosen_site_Å": 0.97, "film's_change": {"furthest_move": "In by 1.46 Å", "move_over_0.5_Å": "1 In and 3 O", "bonds_broken": "5 In–O", "bonds_made": "4 In–O"}, "atoms_within_3.5_Å_xyz": "H 0.00 0.00 0.00; O 0.52 0.29 -0.80; O -0.49 -0.74 1.49; In 2.39 0.47 0.13; O -1.64 1.93 0.68; O 1.39 1.44 1.76; In -2.40 -0.05 1.19; In 1.12 -1.87 -1.66; O -1.02 -2.28 -1.13; In -0.77 2.32 -1.33; O -1.56 0.61 -2.52; In -0.64 -2.89 0.97; In 0.40 0.16 3.28; O 1.55 -2.94 0.16; Zn -1.88 -1.33 -2.58", "H's_wavenumbers_cm⁻¹": [3100, 1098, 990], "formation_energy_eV": {"r²SCAN": -1.14, "HSE06": -1.06, "DD-PBE0": -0.77, "HISS": -0.72, "HSE06, relaxed": -1.04}, "of_which_the_images'_correction_in_r²SCAN_eV": 0.07}, {"charge": "0", "searched_without": "any start from the hydroxyl beside trapped electrons, which with one electron may be a form too, and the lowest", "starting_structures": "2, of which 1 trapped their charge elsewhere in the film and 1 gave electrons to the conduction band", "no_form": "r²SCAN found none here, and the hybrids weren't tried."}, {"charge": "−1", "searched_as": "H⁻ on metal", "starting_structures": "45, of which 15 gave electrons to the conduction band and 7 went to another place or bonding", "hydrogen_is": "H on metal", "hydrogen": [{"nearest_O_Å": 2.589, "its_metals": "In at 1.87 Å (5 O), In at 1.92 Å (4 O)", "Bader_charge_e": -0.45}], "from_the_chosen_site_Å": 0.98, "film's_change": {"furthest_move": "O by 1.83 Å", "move_over_0.5_Å": "2 O and 1 In", "bonds_broken": "3 In–O", "bonds_made": "4 In–O"}, "atoms_within_3.5_Å_xyz": "H 0.00 0.00 0.00; In 1.48 1.13 0.15; In 0.52 -1.30 -1.31; In -2.44 0.60 0.37; O 0.80 -2.42 0.46; O -2.07 -1.43 -0.62; O -1.59 -0.19 2.06; O 0.41 2.35 -1.27; O 2.27 -0.10 -1.65; O 0.57 2.11 1.89; O 2.85 -0.40 1.01; O -2.16 1.23 -1.78; In -1.52 -2.33 1.38; O -0.48 -0.72 -3.05; In 1.79 -1.89 2.22", "H's_wavenumbers_cm⁻¹": [1399, 1159, 636], "highest_filled_Kohn–Sham_level_with_over_8%_on_H,_where_near_or_over_the_valence_edge_eV": {"HISS": -2.75}, "formation_energy_eV": {"r²SCAN": 0.83, "HSE06": 0.69, "DD-PBE0": 0.4, "HISS": 0.28}, "of_which_the_images'_correction_in_r²SCAN_eV": 0.09, "to_add_for_a_free_energy_eV": {"for its H, against 0.05 bar of H₂": {"100 °C": 0.31}}}, {"charge": "−1", "searched_as": "a hydroxyl beside two trapped electrons", "starting_structures": "100, of which 67 gave electrons to the conduction band, 4 trapped their charge elsewhere in the film and 3 went to another place or bonding", "hydrogen_is": "a hydroxyl", "hydrogen": [{"nearest_O_Å": 0.988, "next_O_Å": 1.77, "between_those_O_Å": 2.73, "nearest_O's_metals": "In at 2.25 Å (6 O), In at 2.26 Å (5 O), In at 2.39 Å (6 O)", "Bader_charge_e": 0.61}], "trapped_electrons": {"of_the_highest_filled_level": "In with 4 O has 19% (and gains 0.62 e), In with 5 O has 15% (and gains 0.39 e)", "closest_of_those_metals": "In–In at 3.02 Å, against 3.51 in the perfect film"}, "from_the_chosen_site_Å": 3.06, "film's_change": {"furthest_move": "O by 2.61 Å", "move_over_0.5_Å": "2 O and 1 In", "bonds_broken": "2 In–O and 1 Zn–O", "bonds_made": "4 In–O"}, "atoms_within_3.5_Å_xyz": "H 0.00 0.00 0.00; O -0.51 -0.74 0.42; O 0.80 1.55 -0.28; In -2.48 0.27 0.78; O -2.26 0.37 -1.32; In -1.60 -1.71 -1.47; In 0.61 -1.78 2.08; O 0.28 -1.51 -2.37; In 0.57 2.21 1.67; O -1.40 1.60 2.12; In 2.65 1.16 -1.28; Zn 1.67 -2.36 -1.38; O 3.05 -0.89 -1.02; Zn 0.34 3.32 -1.01", "H's_wavenumbers_cm⁻¹": [3273, 1060, 994], "trapped_electrons'_Kohn–Sham_level_eV": {"r²SCAN": -0.08, "HSE06": -0.59, "DD-PBE0": -1.21, "HISS": -1.07, "HSE06, relaxed": -0.68}, "formation_energy_eV": {"r²SCAN": 0.73, "HSE06": 0.6, "DD-PBE0": 0.32, "HISS": 0.41, "HSE06, relaxed": 0.57}, "of_which_the_images'_correction_in_r²SCAN_eV": 0.1, "to_add_for_a_free_energy_eV": {"for its H, against 0.05 bar of H₂": {"100 °C": 0.45}}, "relaxed_at_+1,_in_r²SCAN_at_the_lower_cutoff": {"over_the_form_given_at_+1_eV": 1.19, "film's_furthest_atom_from_its_first_place_Å": 2.49}}], "level_(+1/−1)_from_the_conduction_edge_eV": {"r²SCAN": 0.94, "HSE06": 0.83, "DD-PBE0": 0.54, "HISS": 0.5, "HSE06, relaxed": 0.8}, "that_level_with_each_form_at_−1_eV": {"searched as H⁻ on metal": {"r²SCAN": 0.98, "HSE06": 0.87, "DD-PBE0": 0.59, "HISS": 0.5}, "searched as a hydroxyl beside two trapped electrons": {"r²SCAN": 0.94, "HSE06": 0.83, "DD-PBE0": 0.54, "HISS": 0.57, "HSE06, relaxed": 0.8}}, "stable_charge_at_the_conduction_edge,_before_any_hop": {"r²SCAN": "+1", "HSE06": "+1", "DD-PBE0": "+1", "HISS": "+1", "HSE06, relaxed": "+1"}, "those_methods_agree_on_it": true, "notes": ["At charge +1, the film doesn't go back once the defect is undone, but in r²SCAN stays 0.14 eV over where it began.", "In the first form at −1, relaxing in HSE06 led to another structure, with a move of 0.8 Å, so that has no value.", "In the first form at −1, the film doesn't go back once the defect is undone, but in r²SCAN stays 0.07 eV over where it began.", "In the second form at −1, in r²SCAN, the highest filled level lies over the conduction edge or within 0.3 eV of it, so in a larger cell the band may take its electrons.", "In the second form at −1, the film doesn't go back once the defect is undone, but in r²SCAN stays 1.75 eV over where it began."], "note_on_the_runs": "A run of rough relaxations has up to four, with the time of all and the steps of the longest.", "run_times": ["rough r²SCAN relaxations of a search, in our DFT code, 59 runs (168 to 169 atoms): 60 to 2,461 s each on 4 vCPUs (AMD EPYC, AMD EPYC 9755, Intel Xeon).", "relaxations with a learned potential, and not DFT, 2 runs (169 atoms): 6 to 8 s each on one shared H100.", "rough r²SCAN relaxations of a search, in our DFT code, 2 runs (168 to 169 atoms): 76 to 250 s each on 8 vCPUs (AMD EPYC).", "r²SCAN relaxation and single point, in our DFT code, 7 runs (168 to 169 atoms): 171 to 586 s each on 8 vCPUs (AMD EPYC, Intel Xeon).", "single points in HSE06, DD-PBE0, HISS, with the search for lower states, in our DFT code, 3 runs (169 atoms): 40 to 53 s each on one H100.", "HSE06 relaxation and single point, in our DFT code, 2 runs (169 atoms): 28 to 35 s each on one H100.", "r²SCAN force constants by finite differences, in our DFT code, 3 runs (169 atoms): 217 to 423 s each on 8 vCPUs (AMD EPYC).", "HSE06 relaxation and single point, in our DFT code, 2 runs (168 to 169 atoms): 23 to 25 s each on one H200.", "the molecule H₂ in each method, in our DFT code (2 atoms): 141 s on 8 vCPUs (AMD EPYC).", "single points in HSE06, DD-PBE0, HISS, with the search for lower states, in our DFT code (168 atoms): 37 s on one H200.", "single points in r²SCAN, HSE06, DD-PBE0, HISS, with the search for lower states, in our DFT code (168 atoms): 121 s on one H200.", "single points in HSE06, with the search for lower states, in our DFT code (168 atoms): 36 s on one H200."]}